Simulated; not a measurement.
{"formula": "NaPu4Br10", "space_group": "I4/m", "property": "electric field gradients and quadrupole couplings", "method": {"name": "r²SCAN+U (U = 1 eV on Pu)", "program": "dft", "known_error": "In our tests on 74 crystals, none a known magnet or with a U, 83 quadrupole couplings lay typically 10% from the measured ones, but small ones can be far off, and in four salts with nearly degenerate d orbitals Fe's Mössbauer splittings were mostly 1.6 to 3 times too large."}, "notes": ["The gradients are for atoms at rest. Vzz is the tensor's principal value of largest size. A coupling is the size of eQVzz/h, for the isotope's tabulated quadrupole moment Q (Stone, IAEA, INDC(NDS)-0833, 2021). A site's number counts its element's sites in the structure's order.", "Spin–orbit coupling is left out, which can move the gradients at and beside Pu. In our tests it moved some heavy elements' by next to nothing, and Bi's in Bi₂Se₃ by over half.", "The remaining notes are on the crystal's structure and ground state.", "In our tests, r²SCAN+U put plutonium's dihalides, Pu₂Cl₅ and Pu₂Br₅ 40 to 110 meV per atom below mixtures of the metal and the trihalide. That is doubtful, since a study of the phase diagram of Pu and PuCl₃ found no lower chloride (Los Alamos report LADC-5728).", "The ground state's moments on plutonium are the spins alone, without the orbital moments that spin–orbit coupling brings. The real moments on plutonium, and their order, may be quite different, and in many such metals they vanish.", "r²SCAN+U can choose the wrong magnetic order, or give one to a crystal that really has none."], "caution": "Some of these results are doubtful; see the notes after them.", "structure": {"cell": {"a": 11.499, "c": 7.273}, "sites": [["Na", "2a", 0, 0, 0], ["Pu", "8h", 0.2033, 0.3977, 0], ["Br", "4d", 0, 0.5, 0.25], ["Br", "16i", 0.0995, 0.2027, 0.2519]], "relaxed_in": "r²SCAN+U (U = 1 eV on Pu)", "starting_structure": "a calculated one from the Alexandria database"}, "values": {"sites": {"Na": {"Vzz_1e21_V_per_m2": -0.04}, "Pu": {"Vzz_1e21_V_per_m2": null}, "Br1": {"Vzz_1e21_V_per_m2": 0.73, "asymmetry": 0.45, "Vzz_axis": "at 32° to its shortest bond (to Pu)", "isotope": "79Br", "quadrupole_coupling_size_MHz": 5.43, "highest_NQR_line_MHz": 2.8}, "Br2": {"Vzz_1e21_V_per_m2": -5.72, "asymmetry": 0.03, "Vzz_axis": "towards a neighbouring Na", "isotope": "79Br", "quadrupole_coupling_size_MHz": 42.7, "highest_NQR_line_MHz": 21.4}}}, "ground_state": {"method": "r²SCAN+U", "program": "dft", "energy_above_hull_meV_per_atom": 0, "magnetic_order": "ferromagnetic", "kind_of_order_is_decided_in_this_method": false}, "notes_on_the_results": {"notes": ["In 10²¹ V/m², Vzz comes out as −2.86 (asymmetry 0.94) at Pu. That isn't given as a value, since the f shell may be partly filled, and this calculation can't be relied on for which of its orbitals are filled.", "By Löwdin's projections, Br1's p orbital along the axis of Vzz holds 1.78 electrons, and the two across it 1.78 each on average; Br2's p orbital along the axis of Vzz holds 1.85 electrons, and the two across it 1.78 each on average. These counts move charge from anions to cations, so they compare only between sites with like neighbours, and to about 0.03 electron. In our tests an imbalance of under 0.2 electron followed the gradient poorly.", "At Na, a coarser mesh of k-points may change the gradient by up to a quarter, or by 0.04 × 10²¹ V/m² where it is small.", "At Na the asymmetry comes out as 0.45, and 23Na's coupling and highest NQR line as 0.089 and 0.046 MHz. Only Vzz is given as a value, and it shows only that the gradient is near zero, since in a metal so small a one may be mostly the k-mesh's noise.", "The gradients are those of the magnetic state, whose order, uneven filling of the orbitals or slight distortion can give a site a gradient or an asymmetry that the structure's symmetry forbids. Where it makes a site's atoms differ, the largest is given. Vzz runs from −5.72 to −5.33 at Br2 and from −2.86 to +2.09 at Pu. An NQR line leaves out the hyperfine field of that order, which would split it.", "Where the asymmetry is near 1, Vzz's sign and axis say little.", "The remaining notes are on the crystal's structure and ground state.", "The magnetic order is undecided, since the lowest states are too close to rank with confidence.", "In its magnetic order, a distortion strains the crystal by up to 0.7%, which is averaged out in the structure that is given.", "The electrons with a U may settle in several states, and this is the lowest that a search found in this cell.", "The ground state's Fermi level lies about 0.1 eV below a gap of about 0.8 eV, with 1 hole between them for every 15 atoms.", "The crystal comes out as a metal with its U, which suits insulators: a U favours moments, and an order of charges or orbitals that would open a gap can be missed."]}, "run_times": {"this_property": ["r²SCAN+U single point with electric field gradients, 2 runs (15 atoms, spin-polarised): 69 s (210 k-points) and 2.4 min (441 k-points) on 16 vCPUs (AMD EPYC).", "r²SCAN+U single point (15 atoms, 252 k-points, spin-polarised): 1.7 min on 16 vCPUs (AMD EPYC).", "Together these used 83 vCPU-minutes."]}}